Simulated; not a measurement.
{"material": "Al₀.₁₂₅Ga₀.₈₇₅N/GaN on ZnO(0001)", "family": "junctions of wurtzite nitrides and oxides", "design": {"substrate": "ZnO", "face": "0001", "first": "Al0.125Ga0.875N", "second": "GaN"}, "junction": "Al₀.₁₂₅Ga₀.₈₇₅N/GaN on ZnO(0001)", "substrate": "ZnO", "face": "0001", "method": "VASP. Each layer is strained to the substrate's lattice and relaxed in r²SCAN+rVV10. Its band edges are HSE06's, plus the shift that spin–orbit coupling gives the valence edge in r²SCAN. A superlattice of the two, relaxed in r²SCAN, lines them up. An alloy's conduction edge is the centre of its lowest unfolded valley.", "check_against_measurements": {"summary": "Against ten measured wurtzite junctions, all with GaN or ZnO as one side, changes in the barrier for holes were worse than predicting none. That comes from ScAlN on GaN, which missed a second-hand value (Jin et al., 2020, as quoted by Lonergan et al., 2026) by 0.79 eV. Our DFT code gives the same barrier within 0.01, and the cause is unchecked. Scandium was left out of these rules after that was seen. The other nine missed by 0.07 on average, where their measured barriers average only 0.11 and none is over 0.25, so they miss the bar too. Of four barriers for electrons, two came out at about half the measured value, and one at over twice it. Larger barriers are unchecked, and the gaps weren't scored.", "properties": {"barrier for electrons": {"bar": "missed, with only four measured junctions against the six needed, which were 0.18 eV off on barriers that average 0.33", "least_change_taken_as_resolved": "0.35 eV"}, "barrier for holes": {"bar": "missed, with an error in a change of 0.25 eV, or 0.09 without one junction with scandium, where predicting no change has 0.17 and the bar is half of that", "least_change_taken_as_resolved": "0.35 eV"}}, "failed": {"barrier for holes, counting one junction with scandium, which was then left out of the family": "an error in a change of 0.25 eV, against a bar of 0.09 and 0.17 for predicting no change"}}, "limits": "The atoms are at rest and the interfaces abrupt. Each layer is taken as coherent and uniform, whether or not it could be grown so. This method's gaps are mostly too small, by up to about 0.3 eV in cubic III–V compounds, 0.5 in cubic II–VI ones and 0.9 in ZnO, so it can close a narrow gap that is really open. On this polar face the layers' polarisation gives them fields. The barriers are the steps at the interfaces, without those. An alloy's small cell can split its top valence bands without any strain, which lifts its valence edge. The small cell also mixes the valleys, so the conduction edge can lie 0.3 eV above the cell's lowest level, and is then uncertain by about 0.1. The line-up is the mean over two cuts of the alloy's cell, of which the first is shown.", "definition": "A barrier is the step in energy that a carrier meets in passing from the first layer into the second, as the mean of the superlattice's two interfaces. For electrons it is the second layer's conduction edge less the first's, and for holes the first layer's valence edge less the second's.", "barriers_eV": {"HSE06": {"electrons": -0.139, "holes": -0.073}, "HSE06 with spin–orbit coupling": {"electrons": -0.139, "holes": -0.073}}, "alignment_as_calculated": "of type I, with both carriers in the second layer, though its smaller barrier is near enough to zero for the method's error to change the type", "fields_along_0001_in_the_superlattices_layers_MV_per_cm": [0.6, -0.6], "first_layer": {"material": "Al0.125Ga0.875N", "cell": "one special quasirandom structure of 32 atoms", "unstrained_a_by_Vegards_law_A": 3.172, "mean_strain_in_plane_percent": 1.77, "strain_along_growth_axis_percent": -0.8, "mean_tensile_stress_in_plane_GPa": 7.7, "mean_bond_lengths_A": {"Al–N": 1.913, "Ga–N": 1.964}, "band_gap_eV": {"HSE06": 3.246, "HSE06 with spin–orbit coupling": 3.247}, "HSE06_valleys_above_conduction_edge_eV": {"Γ": [0.0], "U": [2.16, 2.16, 2.16], "M": [2.81, 2.82, 2.81], "K": [3.18]}, "r2SCAN_splitting_of_top_two_valence_bands_by_strain_and_the_cells_low_symmetry_eV": 0.11, "structure_before_relaxing": {"cell_A": [[6.456, 0.0, 0.0], [-3.228, 5.591, 0.0], [0.0, 0.0, 10.202]], "symbols": ["Al", "N", "Ga", "N", "Ga", "N", "Ga", "N", "Ga", "N", "Al", "N", "Ga", "N", "Ga", "N", "Ga", "N", "Ga", "N", "Ga", "N", "Ga", "N", "Ga", "N", "Ga", "N", "Ga", "N", "Ga", "N"], "positions_A": [[0.0, 1.864, 1.275], [0.0, 1.864, 3.188], [1.614, 0.932, 3.826], [1.614, 0.932, 0.638], [0.0, 1.864, 6.376], [0.0, 1.864, 8.289], [1.614, 0.932, 8.927], [1.614, 0.932, 5.739], [-1.614, 4.659, 1.275], [-1.614, 4.659, 3.188], [0.0, 3.727, 3.826], [0.0, 3.727, 0.638], [-1.614, 4.659, 6.376], [-1.614, 4.659, 8.289], [0.0, 3.727, 8.927], [0.0, 3.727, 5.739], [3.228, 1.864, 1.275], [3.228, 1.864, 3.188], [4.842, 0.932, 3.826], [4.842, 0.932, 0.638], [3.228, 1.864, 6.376], [3.228, 1.864, 8.289], [4.842, 0.932, 8.927], [4.842, 0.932, 5.739], [1.614, 4.659, 1.275], [1.614, 4.659, 3.188], [3.228, 3.727, 3.826], [3.228, 3.727, 0.638], [1.614, 4.659, 6.376], [1.614, 4.659, 8.289], [3.228, 3.727, 8.927], [3.228, 3.727, 5.739]]}, "structure_after_relaxing": {"cell_A": [[6.456, 0.0, 0.0], [-3.228, 5.591, 0.0], [0.0, 0.0, 10.228]], "symbols": ["Al", "N", "Ga", "N", "Ga", "N", "Ga", "N", "Ga", "N", "Al", "N", "Ga", "N", "Ga", "N", "Ga", "N", "Ga", "N", "Ga", "N", "Ga", "N", "Ga", "N", "Ga", "N", "Ga", "N", "Ga", "N"], "positions_A": [[-0.0, 1.866, 1.273], [0.0, 1.906, 3.176], [1.608, 0.935, 3.809], [1.575, 0.951, 0.68], [0.0, 1.871, 6.368], [0.0, 1.866, 8.32], [1.61, 0.932, 8.944], [1.612, 0.933, 5.764], [-1.611, 4.658, 1.271], [-1.579, 4.639, 3.23], [0.0, 3.722, 3.805], [-0.0, 3.685, 0.674], [-1.606, 4.656, 6.366], [-1.609, 4.659, 8.326], [-0.0, 3.724, 8.945], [0.0, 3.724, 5.708], [3.228, 1.862, 1.262], [3.228, 1.864, 3.211], [4.848, 0.935, 3.809], [4.881, 0.951, 0.68], [3.228, 1.862, 6.377], [3.228, 1.86, 8.335], [4.846, 0.932, 8.944], [4.844, 0.933, 5.764], [1.611, 4.658, 1.271], [1.579, 4.639, 3.23], [3.228, 3.729, 3.819], [3.228, 3.73, 0.659], [1.606, 4.656, 6.366], [1.609, 4.659, 8.326], [3.228, 3.729, 8.934], [3.228, 3.727, 5.773]]}}, "second_layer": {"material": "GaN", "cell": "four atoms", "unstrained_a_by_Vegards_law_A": 3.182, "mean_strain_in_plane_percent": 1.45, "strain_along_growth_axis_percent": -0.68, "mean_tensile_stress_in_plane_GPa": 6.2, "mean_bond_lengths_A": {"Ga–N": 1.961}, "band_gap_eV": {"HSE06": 3.035, "HSE06 with spin–orbit coupling": 3.036}, "HSE06_valleys_above_conduction_edge_eV": {"Γ": [0.0], "U": [2.31, 2.31, 2.31], "M": [3.06, 3.06, 3.06], "K": [3.4]}, "r2SCAN_splitting_of_top_two_valence_bands_eV": 0.08, "structure_before_relaxing": {"cell_A": [[3.228, 0.0, 0.0], [-1.614, 2.796, 0.0], [0.0, 0.0, 5.137]], "symbols": ["Ga", "N", "Ga", "N"], "positions_A": [[0.0, 1.864, 1.284], [0.0, 1.864, 3.21], [1.614, 0.932, 3.852], [1.614, 0.932, 0.642]]}, "structure_after_relaxing": {"cell_A": [[3.228, 0.0, 0.0], [-1.614, 2.796, 0.0], [0.0, 0.0, 5.146]], "symbols": ["Ga", "N", "Ga", "N"], "positions_A": [[0.0, 1.864, 1.273], [0.0, 1.864, 3.229], [1.614, 0.932, 3.846], [1.614, 0.932, 0.657]]}}, "superlattice_before_relaxing": {"cell_A": [[6.456, 0.0, 0.0], [-3.228, 5.591, 0.0], [0.0, 0.0, 30.779]], "symbols": ["Al", "N", "Ga", "N", "Ga", "N", "Ga", "N", "Ga", "N", "Al", "N", "Ga", "N", "Ga", "N", "Ga", "N", "Ga", "N", "Ga", "N", "Ga", "N", "Ga", "N", "Ga", "N", "Ga", "N", "Ga", "N", "Al", "N", "Ga", "N", "Ga", "N", "Al", "N", "Ga", "N", "Ga", "N", "Ga", "N", "Ga", "N", "Ga", "N", "Ga", "N", "Ga", "N", "Ga", "N", "Ga", "N", "Ga", "N", "Ga", "N", "Ga", "N", "Ga", "N", "Ga", "N", "Ga", "N", "Ga", "N", "Ga", "N", "Ga", "N", "Ga", "N", "Ga", "N", "Ga", "N", "Ga", "N", "Ga", "N", "Ga", "N", "Ga", "N", "Ga", "N", "Ga", "N", "Ga", "N"], "positions_A": [[0.0, 1.866, 1.273], [0.0, 1.906, 3.176], [1.608, 0.935, 3.809], [1.575, 0.951, 0.68], [0.0, 1.871, 6.368], [0.0, 1.866, 8.32], [1.61, 0.932, 8.944], [1.612, 0.933, 5.764], [-1.611, 4.658, 1.271], [-1.579, 4.639, 3.23], [0.0, 3.722, 3.805], [0.0, 3.685, 0.674], [-1.606, 4.656, 6.366], [-1.609, 4.659, 8.326], [-0.0, 3.724, 8.945], [0.0, 3.724, 5.708], [3.228, 1.862, 1.262], [3.228, 1.864, 3.211], [4.848, 0.935, 3.809], [4.881, 0.951, 0.68], [3.228, 1.862, 6.377], [3.228, 1.86, 8.335], [4.846, 0.932, 8.944], [4.844, 0.933, 5.764], [1.611, 4.658, 1.271], [1.579, 4.639, 3.23], [3.228, 3.729, 3.819], [3.228, 3.73, 0.659], [1.606, 4.656, 6.366], [1.609, 4.659, 8.326], [3.228, 3.729, 8.934], [3.228, 3.727, 5.773], [0.0, 1.866, 11.501], [0.0, 1.906, 13.404], [1.608, 0.935, 14.037], [1.575, 0.951, 10.908], [-1.611, 4.658, 11.499], [-1.579, 4.639, 13.458], [0.0, 3.722, 14.033], [0.0, 3.685, 10.902], [3.228, 1.862, 11.49], [3.228, 1.864, 13.439], [4.848, 0.935, 14.037], [4.881, 0.951, 10.908], [1.611, 4.658, 11.499], [1.579, 4.639, 13.458], [3.228, 3.729, 14.047], [3.228, 3.73, 10.887], [-0.0, 1.864, 16.615], [0.0, 1.864, 18.571], [1.614, 0.932, 19.188], [1.614, 0.932, 15.998], [-0.0, 1.864, 21.761], [0.0, 1.864, 23.717], [1.614, 0.932, 24.333], [1.614, 0.932, 21.144], [-0.0, 1.864, 26.906], [0.0, 1.864, 28.863], [1.614, 0.932, 29.479], [1.614, 0.932, 26.29], [-1.614, 4.659, 16.615], [-1.614, 4.659, 18.571], [-0.0, 3.727, 19.188], [-0.0, 3.727, 15.998], [-1.614, 4.659, 21.761], [-1.614, 4.659, 23.717], [-0.0, 3.727, 24.333], [-0.0, 3.727, 21.144], [-1.614, 4.659, 26.906], [-1.614, 4.659, 28.863], [-0.0, 3.727, 29.479], [-0.0, 3.727, 26.29], [3.228, 1.864, 16.615], [3.228, 1.864, 18.571], [4.842, 0.932, 19.188], [4.842, 0.932, 15.998], [3.228, 1.864, 21.761], [3.228, 1.864, 23.717], [4.842, 0.932, 24.333], [4.842, 0.932, 21.144], [3.228, 1.864, 26.906], [3.228, 1.864, 28.863], [4.842, 0.932, 29.479], [4.842, 0.932, 26.29], [1.614, 4.659, 16.615], [1.614, 4.659, 18.571], [3.228, 3.727, 19.188], [3.228, 3.727, 15.998], [1.614, 4.659, 21.761], [1.614, 4.659, 23.717], [3.228, 3.727, 24.333], [3.228, 3.727, 21.144], [1.614, 4.659, 26.906], [1.614, 4.659, 28.863], [3.228, 3.727, 29.479], [3.228, 3.727, 26.29]]}, "superlattice_after_relaxing": {"cell_A": [[6.456, 0.0, 0.0], [-3.228, 5.591, 0.0], [0.0, 0.0, 30.779]], "symbols": ["Al", "N", "Ga", "N", "Ga", "N", "Ga", "N", "Ga", "N", "Al", "N", "Ga", "N", "Ga", "N", "Ga", "N", "Ga", "N", "Ga", "N", "Ga", "N", "Ga", "N", "Ga", "N", "Ga", "N", "Ga", "N", "Al", "N", "Ga", "N", "Ga", "N", "Al", "N", "Ga", "N", "Ga", "N", "Ga", "N", "Ga", "N", "Ga", "N", "Ga", "N", "Ga", "N", "Ga", "N", "Ga", "N", "Ga", "N", "Ga", "N", "Ga", "N", "Ga", "N", "Ga", "N", "Ga", "N", "Ga", "N", "Ga", "N", "Ga", "N", "Ga", "N", "Ga", "N", "Ga", "N", "Ga", "N", "Ga", "N", "Ga", "N", "Ga", "N", "Ga", "N", "Ga", "N", "Ga", "N"], "positions_A": [[0.0, 1.867, 1.269], [0.0, 1.908, 3.173], [1.608, 0.936, 3.805], [1.575, 0.952, 0.676], [0.0, 1.871, 6.365], [0.0, 1.866, 8.32], [1.609, 0.932, 8.947], [1.612, 0.933, 5.76], [-1.61, 4.658, 1.269], [-1.578, 4.639, 3.228], [-0.0, 3.722, 3.804], [-0.0, 3.685, 0.667], [-1.605, 4.657, 6.364], [-1.608, 4.659, 8.326], [0.0, 3.724, 8.949], [-0.0, 3.725, 5.705], [3.228, 1.863, 1.261], [3.228, 1.865, 3.209], [4.848, 0.935, 3.805], [4.88, 0.952, 0.676], [3.228, 1.861, 6.376], [3.228, 1.859, 8.336], [4.847, 0.932, 8.947], [4.844, 0.933, 5.76], [1.61, 4.658, 1.269], [1.578, 4.639, 3.228], [3.228, 3.73, 3.819], [3.228, 3.73, 0.656], [1.605, 4.657, 6.364], [1.608, 4.659, 8.326], [3.228, 3.729, 8.931], [3.228, 3.727, 5.772], [0.0, 1.866, 11.505], [0.0, 1.907, 13.409], [1.608, 0.935, 14.044], [1.575, 0.951, 10.911], [-1.611, 4.658, 11.504], [-1.577, 4.638, 13.464], [-0.0, 3.72, 14.04], [-0.0, 3.684, 10.907], [3.228, 1.862, 11.491], [3.228, 1.863, 13.441], [4.848, 0.934, 14.044], [4.881, 0.951, 10.911], [1.611, 4.658, 11.504], [1.577, 4.638, 13.464], [3.228, 3.728, 14.052], [3.228, 3.731, 10.887], [0.0, 1.871, 16.608], [0.0, 1.867, 18.567], [1.614, 0.931, 19.18], [1.611, 0.933, 15.998], [0.0, 1.863, 21.758], [-0.0, 1.864, 23.719], [1.615, 0.932, 24.336], [1.614, 0.931, 21.14], [-0.0, 1.864, 26.909], [0.0, 1.863, 28.864], [1.609, 0.933, 29.491], [1.615, 0.932, 26.296], [-1.605, 4.655, 16.603], [-1.611, 4.658, 18.564], [0.0, 3.727, 19.187], [-0.0, 3.723, 15.944], [-1.615, 4.659, 21.758], [-1.615, 4.659, 23.719], [-0.0, 3.728, 24.336], [-0.0, 3.728, 21.146], [-1.613, 4.66, 26.914], [-1.612, 4.661, 28.874], [0.0, 3.724, 29.487], [-0.0, 3.728, 26.296], [3.228, 1.863, 16.611], [3.228, 1.863, 18.568], [4.842, 0.931, 19.18], [4.845, 0.933, 15.998], [3.228, 1.864, 21.755], [3.228, 1.864, 23.717], [4.841, 0.932, 24.336], [4.842, 0.931, 21.14], [3.228, 1.862, 26.915], [3.228, 1.861, 28.877], [4.847, 0.933, 29.491], [4.841, 0.932, 26.296], [1.605, 4.655, 16.603], [1.611, 4.658, 18.564], [3.228, 3.728, 19.178], [3.228, 3.728, 16.004], [1.615, 4.659, 21.758], [1.615, 4.659, 23.719], [3.228, 3.727, 24.338], [3.228, 3.728, 21.138], [1.613, 4.66, 26.914], [1.612, 4.661, 28.874], [3.228, 3.729, 29.483], [3.228, 3.727, 26.3]]}, "run_times": ["r²SCAN+rVV10 relaxation of a strained layer in VASP, 2 runs (4 to 32 atoms): 114 to 1,323 s each on 16 vCPUs (AMD EPYC).", "r²SCAN and HSE06 levels of a strained layer in VASP, 2 runs (4 to 32 atoms): 253 to 3,475 s each on 16 vCPUs (AMD EPYC).", "r²SCAN levels of a strained layer, without and with spin–orbit coupling, in VASP, 2 runs (4 to 32 atoms): 70 to 848 s each on 16 vCPUs (AMD EPYC, Intel Xeon).", "r²SCAN relaxation of the superlattice in VASP, 2 runs (96 atoms): 749 to 903 s each on 60 vCPUs (Intel Xeon)."]}